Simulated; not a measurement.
{"formula": "Cs2SrEuSb2", "space_group": "P-4m2", "property": "altermagnetism and spin splitting", "method": {"name": "r²SCAN+rVV10", "program": "dft", "known_error": "Its classing of a given order agreed with a second analysis for all 137 antiferromagnets in our tests, so it is as sure as the calculated order and structure."}, "notes": ["In the calculated order, spins are opposed in all of the Eu–Eu pairs at 5.62 Å and in none at 7.94 Å. The real crystal's pattern can be another.", "The values leave out spin–orbit coupling.", "The remaining notes are on the crystal's structure and ground state.", "r²SCAN can make the volume of a compound of divalent Eu 5% too small.", "r²SCAN puts europium's filled 4f states too high, so the real gap may be much wider than r²SCAN's.", "With spin–orbit coupling a gap in r²SCAN+rVV10 is usually too narrow, so it needn't be nearer the real one than the gap without.", "r²SCAN+rVV10 can choose the wrong magnetic order, or give one to a crystal that really has none."], "structure": {"cell": {"a": 5.616, "c": 8.792}, "sites": [["Cs", "2g", 0, 0.5, 0.3687], ["Sr", "1a", 0, 0, 0], ["Eu", "1b", 0.5, 0.5, 0], ["Sb", "2g", 0, 0.5, 0.8051]], "relaxed_in": "r²SCAN+rVV10", "starting_structure": "a calculated one from the Open Quantum Materials Database"}, "values": {"is_altermagnet": false, "largest_spin_moment_within_a_sphere_μB": 6.95}, "ground_state": {"method": "r²SCAN+rVV10", "program": "dft", "energy_above_hull_meV_per_atom": 2, "magnetic_order": "antiferromagnetic"}, "notes_on_the_results": {"notes": ["It isn't an altermagnet, since a translation takes one spin's atoms to the other's, which makes the two spins' bands the same at every k-point. None of the orders that were searched is one."]}}